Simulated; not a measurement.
{"formula": "LiBa2ReO6", "space_group": "Fm-3m", "property": "Seebeck coefficient against doping and temperature", "of": {"carriers": "holes"}, "method": {"name": "Boltzmann equation at a constant relaxation time, on r²SCAN's bands with spin–orbit coupling", "program": "The DFT code and BoltzTraP2 26.3.1", "known_error": "In our only tests with gaps over 1 eV in r²SCAN, on three oxides and TiCoSb, whose gaps reach 2.2 eV, it fell short of all 14 measured coefficients, typically by a third."}, "notes": ["BoltzTraP2 interpolated the bands from 54 k-points that symmetry leaves distinct, and misses further points near the edges by about 1 meV.", "Each mass is that of one parabolic band with as many holes and the same conductivity or Seebeck coefficient.", "While one sign of carrier conducts, the coefficient depends on how the relaxation time changes with energy, and not on its length. The second set of values has scattering in proportion to the density of states, which in doped crystals missed measurements by more, nearly always falling short, and sometimes had the wrong sign.", "Doping only moves the Fermi level in the static crystal's bands, which is crude at 10²¹ per cm³. Phonon drag and polarons are left out, and whether the crystal can be so doped or so heated isn't calculated.", "The remaining notes are on the crystal's structure and ground state.", "The gap in r²SCAN is typically 20 to 30% too narrow, by our tests."], "caution": "Some of these results are doubtful; see the notes after them.", "values": {"net_doping_per_cm3": [1e+18, 1e+19, 1e+20, 1e+21], "seebeck_coefficient_microvolt_per_K": {"300 K": [779, 580, 383, 192], "600 K": [843, 645, 446, 248], "900 K": [874, 675, 477, 278]}, "seebeck_coefficient_with_scattering_by_density_of_states_microvolt_per_K": {"300 K": [723, 525, 330, 160], "600 K": [814, 616, 418, 224], "900 K": [850, 652, 454, 256]}, "conductivity_over_relaxation_time_1e18_per_ohm_m_s": {"300 K": [0.01, 0.1, 1.0, 10], "600 K": [0.0093, 0.093, 0.93, 9.2], "900 K": [0.0082, 0.082, 0.82, 8.1]}, "fermi_level_below_the_valence_band_top_eV": {"300 K": [-0.16, -0.1, -0.04, 0.03], "600 K": [-0.39, -0.27, -0.15, -0.02], "900 K": [-0.63, -0.45, -0.27, -0.08]}, "conductivity_mass_in_electron_masses": {"300 K": [2.8, 2.8, 2.8, 2.8], "600 K": [3.0, 3.0, 3.0, 3.1], "900 K": [3.4, 3.4, 3.4, 3.5]}, "seebeck_mass_in_electron_masses": {"300 K": [9.1, 9.1, 9.1, 8.9], "600 K": [7.5, 7.5, 7.5, 7.2], "900 K": [6.3, 6.3, 6.3, 6.1]}, "highest_power_factor_over_relaxation_time_1e10_W_per_m_K2_s": {"300 K": 37, "600 K": 57, "900 K": 62}, "doping_at_that_power_factor_per_cm3": {"300 K": 1e+21, "600 K": 1e+21, "900 K": 1e+21}, "seebeck_coefficient_at_that_power_factor_microvolt_per_K": {"300 K": 192, "600 K": 248, "900 K": 278}, "gap_of_these_bands_eV": 2.28}, "structure": {"cell": {"a": 8.123}, "sites": [["Li", "4a", 0, 0, 0], ["Ba", "8c", 0.25, 0.25, 0.25], ["Re", "4b", 0.5, 0.5, 0.5], ["O", "24e", 0.2685, 0, 0]], "relaxed_in": "r²SCAN", "starting_structure": "a calculated one from the Materials Project"}, "ground_state": {"method": "r²SCAN", "program": "dft", "energy_above_hull_meV_per_atom": 0, "magnetic_order": "none"}, "notes_on_the_results": {"notes": ["The bands have a gap of 2.28 eV, against a gap of 2.31 eV without spin–orbit coupling.", "Within 0.3 eV of their top, the valence bands have maxima at Γ (one valley, shared by 2 bands) and at Γ (one valley, 0.02 eV lower).", "The highest power factor is sought among the dopings of 10¹⁷ to 10²¹ per cm³ that give the coefficient the carriers' own sign, and leave the Fermi level within 0.5 eV of the gap. At 300, 600 and 900 K it is still rising at one of those limits."]}, "run_times": {"this_property": ["r²SCAN+SOC single point with band energies (10 atoms, 4×4×4 k-mesh, bands at 20 k-points): 16 s on 4 vCPUs (Intel Xeon).", "r²SCAN+SOC single point with band energies (10 atoms, 4×4×4 k-mesh, bands at 66 k-points): 10 s on 16 vCPUs (AMD EPYC).", "BoltzTraP2, band interpolation and Boltzmann transport (10 atoms, 12 bands, 54 irreducible k-points): 8 s on 4 vCPUs (Intel Xeon).", "BoltzTraP2, band interpolation and search for valleys (10 atoms, 12 bands, 54 irreducible k-points): 4 s on 4 vCPUs (Intel Xeon).", "Together these used 4.5 vCPU-minutes."]}}